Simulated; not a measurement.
{"formula": "Ni2SiO4", "space_group": "Fd-3m", "property": "lattice thermal conductivity", "of": {"temperature_K": 300}, "method": {"name": "the phonons' Boltzmann equation with three-phonon, four-phonon and isotope scattering but none by spins, and wave-like tunnelling between branches, on forces from r²SCAN+U", "program": "The DFT code, phono3py 4.13 and FourPhonon 1.3, with our own scripts for the force constants", "known_error": "In our test of r²SCAN near 300 K on 44 crystals that are bonded in three dimensions, it lay typically 13% above single crystals' measured values and 50% above polycrystals', and one in ten was off by a factor of 2. None of those was a metal or a magnet, or held hydrogen."}, "notes": ["The crystal is taken as perfectly ordered, and any mixing of its elements on one kind of site, as in a solid solution, would usually lower the conductivity, and greatly if their masses differ widely.", "The conductivity is a mean over directions, for the perfect lattice as it is at 0 K, whether or not that survives to this temperature.", "The force constants were fitted to the forces in 22 randomly displaced supercells, with Born charges found by perturbation theory with PBEsol+U, on the crystal as relaxed in that.", "The strongest bonds set the cubic forces' share, which says little of a loosely held atom.", "The carriers' medians are weighted by the heat that each mode carries, and that of the free path needn't be the product of the other two. These medians follow whichever modes still carry the heat, so more scattering can raise them.", "Branches are counted from the lowest at each wavevector.", "The phonons' mesh has 729 wavevectors, and a listed mode's share of the heat is that of all its equivalent wavevectors together. The modes nearest Γ also stand for the longer waves that the mesh misses, so their shares, and those of the lowest frequencies, depend on the mesh.", "Tunnelling between branches is in the conductivity, and is left out of the shares of the heat and of the medians. Tunnelling isn't calculated again for any figure in grains, with one isotope or without four-phonon scattering.", "The grains' walls are taken to scatter every phonon.", "The heat capacity and the diffusivity too are the vibrations' alone.", "Wavevectors q are in the reciprocal axes of the conventional cell.", "The remaining notes are on the crystal's structure and ground state.", "The measured crystal that matches it was made under high pressure, and may be only metastable at normal pressure.", "In our tests on oxides of divalent Mn or Ni, the gap in r²SCAN with a U was mostly too narrow, by up to 1.8 eV.", "r²SCAN+U can choose the wrong magnetic order, or give one to a crystal that really has none."], "values": {"conductivity_W_per_m_K": 28, "isotopically_pure_conductivity_W_per_m_K": 29, "conductivity_in_100_nm_grains_W_per_m_K": 13, "lattice_thermal_diffusivity_mm2_per_s": 9.2, "isochoric_heat_capacity_MJ_per_m3_K": 3.08, "heat_carriers": {"median_free_path_nm": 120, "median_speed_km_per_s": 4.4, "median_lifetime_ps": 26, "percent_of_heat_capacity_that_carries_half_the_heat": 0.73}, "frequency_below_which_heat_is_carried_cm-1": {"50%": 91, "90%": 208}, "percent_of_heat_by_frequency_cm-1": {"0 to 50": 14, "50 to 100": 38, "100 to 150": 28, "150 to 200": 9, "200 to 250": 5, "250 to 300": 2, "over 300": 4}, "percent_of_heat_by_branch": {"1": 35, "2": 23, "3": 27, "4": 1, "5": 1, "6": 2, "7 to 42": 10}, "modes_that_carry_the_most_heat": [{"branch": 3, "at": "q = (1/9, 1/9, 1/9)", "equivalent_wavevectors": 8, "frequency_cm-1": 66, "speed_km_per_s": 8.1, "lifetime_ps": 81, "percent_of_heat": 12.0}, {"branch": 1, "at": "q = (2/9, 2/9, 0)", "equivalent_wavevectors": 12, "frequency_cm-1": 58, "speed_km_per_s": 4.4, "lifetime_ps": 83, "percent_of_heat": 4.3}, {"branch": 1, "at": "q = (1/3, 1/9, 1/9)", "equivalent_wavevectors": 24, "frequency_cm-1": 67, "speed_km_per_s": 4.2, "lifetime_ps": 48, "percent_of_heat": 4.0}, {"branch": 2, "at": "q = (2/9, 0, 0)", "equivalent_wavevectors": 6, "frequency_cm-1": 41, "speed_km_per_s": 4.4, "lifetime_ps": 130, "percent_of_heat": 4.0}, {"branch": 1, "at": "q = (2/9, 0, 0)", "equivalent_wavevectors": 6, "frequency_cm-1": 41, "speed_km_per_s": 4.4, "lifetime_ps": 130, "percent_of_heat": 4.0}, {"branch": 3, "at": "q = (2/9, 2/9, 0)", "equivalent_wavevectors": 12, "frequency_cm-1": 105, "speed_km_per_s": 7.6, "lifetime_ps": 26, "percent_of_heat": 3.9}, {"branch": 3, "at": "q = (2/9, 0, 0)", "equivalent_wavevectors": 6, "frequency_cm-1": 76, "speed_km_per_s": 8.1, "lifetime_ps": 30, "percent_of_heat": 3.1}, {"branch": 1, "at": "q = (4/9, 2/9, 0)", "equivalent_wavevectors": 24, "frequency_cm-1": 91, "speed_km_per_s": 4.2, "lifetime_ps": 38, "percent_of_heat": 2.9}], "heat_capacity_weighted_anharmonic_linewidth_percent_of_frequency": 0.97, "cubic_forces_at_classical_thermal_displacements_percent_of_harmonic": 14, "four_phonon_percent_of_heat_carrying_phonons_scattering": 3, "tunnelling_percent_of_conductivity": 2}, "structure": {"origin_choice": 2, "cell": {"a": 8.057}, "sites": [["Ni", "16c", 0, 0, 0], ["Si", "8b", 0.375, 0.375, 0.375], ["O", "32e", 0.2563, 0.2563, 0.2563]], "relaxed_in": "r²SCAN+U (U = 2.4 eV on Ni)", "starting_structure": "a measured one from the Crystallography Open Database"}, "ground_state": {"method": "r²SCAN+U", "program": "dft", "energy_above_hull_meV_per_atom": 0, "magnetic_order": "antiferromagnetic"}, "notes_on_the_results": {"notes": ["The forces are those of the antiferromagnetic state that was calculated, at 0 K. Its spins then have less symmetry than the crystal, so the fit averages the force constants over their domains, and misses the harmonic forces by 0.8%. Heat that the spins carry is left out, and so is their scattering of phonons. That scattering would lower the lattice's part, above all where the spins are disordered. In our test at 300 K, MnF₂, MnO and MnTe, and NiO and Fe₂O₃ with a U, came out at 0.7 to 1.4 times their measured conductivities, but Cr₂O₃ at 3.4 times.", "The conductivity would be 3% higher without four-phonon scattering, and unchanged in the relaxation-time approximation.", "Our own correction for the longest sound waves, which phono3py's mesh samples poorly, gives 14% of the conductivity.", "A separate calculation of its harmonic spectrum, by frozen waves, found no imaginary mode at its own wavevectors."]}, "run_times": {"this_property": ["Drawing of randomly displaced supercells: 1 s on 4 vCPUs (AMD EPYC).", "r²SCAN+U single point, 26 runs (spin-polarised): from 62 s (84 atoms, 6 k-points) to 9.1 min (140 atoms, 6 k-points) on 16 vCPUs (AMD EPYC), summing to 85 min.", "PBEsol+U single point, 2 runs (28 atoms, spin-polarised): 25 s (36 k-points) and 85 s (150 k-points) on 4 vCPUs (AMD EPYC).", "PBEsol+U relaxation (28 atoms, 36 k-points, spin-polarised, 4 steps): 42 s on 16 vCPUs (Intel Xeon).", "PBEsol+U single point with band energies, 2 runs (28 atoms, 150 k-points, spin-polarised): 24 s (bands at 6 k-points) and 46 s (bands at 44 k-points) on 16 vCPUs (AMD EPYC).", "PBEsol+U DFPT permittivity and Born charges with their ground state (28 atoms, 36 k-points, 144-point k-mesh for the field's response in a reduced basis, spin-polarised): 3.7 min on 16 vCPUs (Intel Xeon).", "phono3py and FourPhonon, phonon Boltzmann transport with three-phonon scattering and randomly sampled four-phonon processes, after a fit of force constants to given forces (14 atoms, 729 three-phonon q-points): 79 s on 16 vCPUs (Intel Xeon).", "Together these used 25 vCPU-hours."]}}